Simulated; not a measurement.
{"formula": "LaCuTeS", "space_group": "R-3m", "property": "orbital make-up of the electronic states", "method": {"name": "r²SCAN+rVV10, with Löwdin's projections of the states", "program": "our DFT code", "known_error": "In our tests on 61 crystals, our DFT code and VASP agreed within 0.05 eV on a centre and 1 point on a share nine times in ten, but another choice of orbitals often changes a share by 10 to 60% of itself, and typically moves a centre by 0.1 eV, or by 0.3 for an early metal's d and 0.7 for a metal's p."}, "notes": ["Our DFT code projects the states on free atoms' orbitals, made orthogonal by Löwdin's method, and our own script averages over energy, so counts and shares are approximate.", "A shell's centre is the mean energy of the middle 80% of its filled states, over all its element's atoms, and its marks are the means around their 10% and 90% points. Its count includes its share of the bonds, so a formally empty shell has one too.", "Energies are from the valence-band top, and states are counted down to −12 eV, or −17 for La 5d, Te 5s, Te 5p and S 3p. A shell may have gaps between its marks, so its centre is a mean and needn't be a level. Weight in a distant band can pull a mark far out, and the centre too.", "The shares of the highest filled and the lowest empty state are means over any states that are degenerate with them. Those within 0.3 eV can differ, since a flatter band nearby can outweigh that state.", "The d shell of La is wide enough to take in part of the neighbours' states, so its weight in the filled states can be too high.", "The f shell of La is empty in the free atom, so its count is mixed in from other states, and its weight in the filled states depends much on the projection.", "r²SCAN puts the empty f levels of La too low, so their share of the lowest empty states can be too high.", "These states are calculated without spin–orbit coupling, which would split Te 5p.", "The remaining notes are on the crystal's structure and ground state.", "r²SCAN+rVV10 puts Cu's and Ag's filled d levels too high, so such a compound's gap is typically 0.6 to 1.1 eV too narrow, and can close.", "With spin–orbit coupling a gap in r²SCAN+rVV10 is usually too narrow, so it needn't be nearer the real one than the gap without."], "caution": "Some of these results are doubtful; see the notes after them.", "structure": {"cell": {"a": 4.542, "c": 34.372}, "sites": [["La", "6c", 0, 0, 0.1103], ["Cu", "6c", 0, 0, 0.302], ["Te", "6c", 0, 0, 0.3807], ["S", "6c", 0, 0, 0.1968]], "relaxed_in": "r²SCAN+rVV10", "starting_structure": "a calculated one from the Alexandria database"}, "values": {"filled_shells": {"La 5d": {"electrons_per_atom": 1.8, "centre_eV": null, "lower_mark_eV": null, "upper_mark_eV": -1.5}, "La 4f": {"electrons_per_atom": 0.2, "centre_eV": -2.08, "lower_mark_eV": -3.7, "upper_mark_eV": -0.5}, "Cu 3d": {"electrons_per_atom": 9.9, "centre_eV": -2.04, "lower_mark_eV": -3.3, "upper_mark_eV": -1.0}, "Te 5s": {"electrons_per_atom": 1.7, "centre_eV": -11.43, "lower_mark_eV": -11.9, "upper_mark_eV": -9.4}, "Te 5p": {"electrons_per_atom": 4.7, "centre_eV": -3.11, "lower_mark_eV": -4.9, "upper_mark_eV": -0.7}, "S 3p": {"electrons_per_atom": 4.6, "centre_eV": -2.95, "lower_mark_eV": -4.1, "upper_mark_eV": -1.7}}, "shares_within_0.3_eV_of_the_valence_band_top_percent": {"Te 5p": 45, "Cu 3d": 37, "S 3p": 5, "La 5d": 5, "La 4f": 4, "Te 5s": 1, "the rest": 3}, "shares_within_0.3_eV_of_the_conduction_band_bottom_percent": {"La 5d": 19, "La 4f": 8, "Te 5s": 8, "Te 5p": 5, "Cu 3d": 4, "S 3p": 1, "the rest": 55}, "shares_of_the_highest_filled_state_percent": {"Te 5p": 50, "Cu 3d": 36, "La 4f": 5, "S 3p": 4, "La 5d": 3, "the rest": 2}, "shares_of_the_lowest_empty_state_percent": {"La 5d": 13, "Te 5s": 10, "La 4f": 6, "Cu 3d": 3, "S 3p": 1, "Te 5p": 1, "the rest": 65}}, "ground_state": {"method": "r²SCAN+rVV10", "program": "our DFT code", "energy_above_hull_meV_per_atom": 112, "magnetic_order": "none"}, "notes_on_the_results": {"notes": ["Part of La 5d lies far down, among the s bands, which pull its lower mark down to −11.1 eV, and can pull its centre too, which comes out at −3.90 eV, so neither is given as a value.", "The rest of the states lies in shells that aren't named, such as most elements' outer s, or in no orbital, as between the atoms. At the conduction-band bottom it is so large that the named shells are a poor description. Most metals' empty p shells aren't projected on, so their neighbours' counts and shares take in part of that weight.", "The remaining notes are on the crystal's structure and ground state.", "The crystal lies 112 meV per atom above another structure of this formula, a measured one (COD 4322569) in space group P2_1/c."]}, "run_times": {"this_property": ["Our DFT code, r²SCAN+rVV10 single point with density of states (8 atoms, 8×8×8 k-mesh, 14×14×14 k-mesh for the density of states): 30 s on 16 vCPUs (AMD EPYC)."]}}